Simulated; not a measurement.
{"formula": "LiAl3", "space_group": "Pm-3m", "property": "relaxed structure and ground state", "method": {"name": "r²SCAN+D3", "program": "dft", "in_general": "The crystal is relaxed with density functional theory in a plane-wave PAW code, using r²SCAN+D3, with spin. That is r²SCAN, a meta-GGA functional, with the D3(BJ) correction for dispersion forces. DFT starts from a learned potential's guess (PET-MAD or PET-OMat) where that lies near the starting structure, and from the starting structure too where the guess goes far. A few collinear magnetic orders are tried wherever a moment survives, and the relaxation keeps the starting symmetry unless such an order lowers it. All this is at 0 K, for perfectly ordered crystals, without zero-point energy, spin–orbit coupling or a Hubbard U. D3 adds an attraction between pairs of atoms, whose strength goes by their elements and their numbers of neighbours. It is used with Becke–Johnson damping and without its three-body term. D4 has one, but its pair terms differ too, since they depend on charges and have other fitted numbers. In the binding between layers, chains or molecules, that difference outweighed the triples in about half of 38 crystals that we compared. For some elements the pairs' strength can change abruptly with the number of neighbours, which put steps of up to 75 meV per atom in the energies of their measured crystals as we scaled the cells. Such steps turned up with Cr, Mn, Fe, Co, Ni, Ge, Mo, Tc, Ru, Pd, In, Sn, W, Re, Tl and Pb, though seldom with some of them."}, "structure": {"cell": {"a": 3.972}, "sites": [["Li", "1a", 0, 0, 0], ["Al", "3c", 0, 0.5, 0.5]], "relaxed_in": "r²SCAN+D3", "starting_structure": "a calculated one from the Materials Project", "before_relaxation": {"space_group": "Pm-3m", "cell": {"a": 3.996}, "sites": [["Li", "1a", 0, 0, 0], ["Al", "3c", 0, 0.5, 0.5]]}}, "values": {"volume_Å3_per_atom": 15.67, "density_g_per_cm3": 2.33, "formation_energy_eV_per_atom": -0.087, "band_gap_eV": 0.0, "magnetic_order": "none"}, "notes_on_the_results": {"notes": ["Relaxed LiAl₃: space group Pm-3m, 4 atoms in the primitive cell, 15.67 Å³ per atom, 2.33 g/cm³", "Neighbours: Li has 12 Al at 2.81 Å [cuboctahedron]. Al has 4 Li at 2.81 Å and 8 Al at 2.81 Å [cuboctahedron]. The shortest Li–Li distance is 3.97 Å.", "Formation energy: −0.087 eV per atom, from bcc Li (space group Im-3m) and fcc Al (space group Fm-3m).", "Magnetism: no moments survive from a start with parallel spins.", "Band gap (r²SCAN+D3): none, so it is a metal. The density of states at the Fermi level, averaged over about 0.1 eV, is 0.30 per eV per atom."]}, "run_times": {"this_calculation": ["r²SCAN+D3 single point, 3 runs (4 atoms): from 4 s (128 k-points, spin-polarised) to 4 s (500 k-points, light settings) on 4 vCPUs (AMD EPYC), summing to 12 s.", "r²SCAN+D3 relaxation, 2 runs (4 atoms): 7 s (686 k-points, 5 steps) and 8 s (3,456 k-points, 4 steps) on 4 vCPUs (AMD EPYC).", "r²SCAN+D3 single point with band energies (4 atoms, 686 k-points, bands at 140 k-points): 4 s on 4 vCPUs (AMD EPYC).", "s-dftd3, D3 dispersion energies at several volumes (4 atoms): 1 s on 4 vCPUs (AMD EPYC).", "Together these used 2.1 vCPU-minutes."]}}